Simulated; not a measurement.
{"formula": "Hg6As2ICl2", "space_group": "P-1", "property": "Bader charges", "method": {"name": "r²SCAN+rVV10, with Bader's analysis of the density", "program": "our DFT code", "known_error": "In our tests on over 100 crystals, our DFT code's and VASP's mean charges of an element differed by 0.01 e in the median, and by about 0.3 e at most, in perchlorates, where our DFT code's match a calculation with all the electrons."}, "notes": ["Sites are numbered by element in the order of the structure's list, and are given only where an element's atoms differ by 0.05 e or more.", "A Bader charge is not an oxidation state: in a salt it's usually smaller, and in an alloy it also counts how the atoms share the space.", "Our own script averages the atoms' charges, and gives any maximum of the density on a bond between two like atoms of a non-metal or metalloid to those atoms.", "Electrons between the atoms, as in an electride, count as an atom's unless the density has a maximum there.", "The values leave out spin–orbit coupling."], "caution": "The crystal's structure or ground state is in some doubt; see the notes after the results.", "structure": {"cell": {"a": 4.996, "b": 8.104, "c": 8.977, "alpha": 113.2, "beta": 88.54, "gamma": 108.78}, "sites": [["Hg", "2i", 0.2292, 0.224, 0.3809], ["Hg", "2i", 0.2195, 0.564, 0.3964], ["Hg", "2i", 0.4504, 0.7821, 0.1264], ["As", "2i", 0.2817, 0.9119, 0.4025], ["I", "1a", 0, 0, 0], ["Cl", "2i", 0.2985, 0.5252, 0.8467]], "relaxed_in": "r²SCAN+rVV10", "starting_structure": "a calculated one from the Alexandria database"}, "values": {"mean_charges_e": {"Hg": 0.25, "As": 0.02, "I": -0.4, "Cl": -0.57}, "charges_of_unlike_sites_e": {"Hg1": 0.15, "Hg2": 0.18, "Hg3": 0.43}, "mean_basin_volumes_Å3": {"Hg": 27.3, "As": 23.6, "I": 43.8, "Cl": 29.6}}, "ground_state": {"method": "r²SCAN+rVV10", "program": "our DFT code", "energy_above_hull_meV_per_atom": 86, "magnetic_order": "none"}, "notes_on_the_results": {"notes": ["The remaining notes are on the crystal's structure and ground state.", "The crystal's relaxation moved far from the starting structure."]}, "run_times": {"this_property": ["Our DFT code, r²SCAN+rVV10 single point with Bader charges (11 atoms, 300 k-points): 45 s on 16 vCPUs (Intel Xeon)."]}}